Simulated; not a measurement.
{"step": "CH3CCHC* → CH2CCHC* + H*", "face": "NiSi(111)", "about": "Part of a network of reactions for the thermal atomic layer deposition of NiSi on itself. The slab was cut from the crystal at rev-vdW-DF2's lattice (a = 5.156, b = 3.364, c = 5.600 Å), and is 8.2 Å thick, with its lowest 57% of atoms held and Ni and Si outermost. In rev-vdW-DF2 it had the lowest surface energy, by only 1 to 3%, of 39 endings of 9 low-index faces that aren't polar, each in its smallest cell, at chemical potentials midway between those of the film's equilibria with its two neighbouring solids. In rev-vdW-DF2's tests of this slab with Cl, CO and an adatom, a finer k-mesh than the energies' moved an energy of adsorption by up to 0.01 eV (0.8%), a wider cell (where the site was the same) by 0.009 eV (0.7%), and more held layers by 0.03 eV (2.3%), where the percentages are of those energies' mean size.", "method": "Plane-wave PAW DFT in our DFT code. rev-vdW-DF2 made the structures and vibrations, from starts that learned potentials proposed, and r²SCAN+rVV10, optB88-vdW and RPBE are single points on those structures. optB88-vdW is close kin to rev-vdW-DF2, so their agreement shows little, and RPBE has no dispersion, so it binds large fragments too weakly. A star marks what is adsorbed. Each fragment is alone in its cell on a clean face, where a film that grows is crowded and rough. Energies are electronic, with no zero-point energy unless they say so. The slab is Ni42Si48, with its lowest 51 atoms held, in a cell of 1.16 nm² by 25 Å, with a dipole correction. Its k-mesh is 2×2 shifted for structures and 3×3 shifted for energies, which are extrapolated from a Gaussian smearing of 0.2 eV. Each energy had a search for lower electronic states. rev-vdW-DF2's also tested for a magnet, and the other methods have spin only where it found one. Wavenumbers are with the slab held still, so by the reduced mass the stretch of a bond to one of its atoms is too low, by up to about half where that atom is much the lighter. Reactants and products are each at their lowest found, and apart, from runs that aren't among those timed here. Atoms count as bonded within 1.22 times the sum of their covalent radii plus 0.1 Å, and hollows of different stacking aren't told apart.", "search": "The learned potential PET-MAD began 18 scans and 40 guesses with the bonds half made, and refined the lowest, which it also tried at 24 other places. Another learned potential climbed from 32 copies of the lowest tops. DFT tried 2 of the lowest paths, and a lower one may exist. Moves between sites and conformers are taken to be faster than the step. One calculator jumped between all these structures, which is the likely cause of any warning on its trajectory's energy.", "known_errors": ["Against 15 barriers of small molecules on Ru, Rh, Ir and NiAl, derived from measurements (three are those of functionals that match molecular beams, one of them RPBE), the mean absolute error was 0.41 eV (46% of the mean size) in rev-vdW-DF2, 0.50 (55%) in r²SCAN+rVV10, 0.35 (39%) in optB88-vdW and 0.16 (18%) in RPBE. On average rev-vdW-DF2 put the 7 from the gas 0.56 eV (77%) too low, the 5 splittings on the surface 0.29 eV (31%) too low and the 3 recombinations 0.28 eV (22%) too high. In rev-vdW-DF2, 29 differences between them of over 0.2 eV (0.87 on average) were 58% off, and 86% had the right sign. So rev-vdW-DF2 missed our pass mark (0.2 eV and 25%, with differences under 50% off and 85% right in sign). RPBE met it. Trends between faces are barely tested. No measured case had a halogen, a precursor or a large ligand, or was on Mo or a silicide.", "A random 162 steps were searched again on PET-MAD alone, about three times as hard and from another seed. In rev-vdW-DF2 its top was over 0.1 eV lower (about 14% of a typical barrier) in 24, and that much higher in 11. Only 10 of the lower ones were converged saddles that lead to the products, and those were at most 0.5 eV lower.", "As a test of the program alone, VASP made r²SCAN+rVV10 single points on the same structures for 1099 steps of smaller fragments without spin. Its barriers differed from our DFT code's by a mean 0.004 eV (0.6% of their mean size), and by at most 0.03."], "outcome": "The top is a saddle that was converged on DFT's forces, with a negative curvature along its mode. DFT relaxations from its two sides gave the structures before and after it. Those could stop at 0.05 eV/Å, so either may be a shelf and no true minimum.", "top_above_the_reactants_eV": {"rev-vdW-DF2": 1.29, "r²SCAN+rVV10": 1.27, "optB88-vdW": 1.42, "RPBE": 1.58, "range": "0.31 eV, 22% of their mean size (0.15 eV without RPBE)"}, "reaction_energy_eV": {"rev-vdW-DF2": 0.15, "r²SCAN+rVV10": 0.05, "optB88-vdW": 0.19, "RPBE": 0.41, "range": "0.36 eV, 180% of their mean size (0.14 eV without RPBE)", "signs": "agree"}, "rates": {"about": "By transition-state theory, at kT/h over the highest in free energy of the top and the two sides, with no tunnelling, diffusion or count of equivalent paths. Where two fragments meet, a constant is per site, and is to be multiplied by both coverages. The adsorbate's atoms vibrate harmonically on a rigid slab, with imaginary modes and those under 50 cm⁻¹ raised to that, which understates the entropy of what is loosely bound.", "°C": [200, 300, 400], "forward": {"rev-vdW-DF2_zero_point_change_to_the_top_eV": -0.16, "rev-vdW-DF2_prefactor_over_the_top_at_300_°C_per_s": "7.4e+11", "log10_rate_constant_per_s": {"rev-vdW-DF2": [-0.2, 1.9, 3.4], "r²SCAN+rVV10": [0.0, 2.0, 3.5], "optB88-vdW": [-1.6, 0.8, 2.4], "RPBE": [-3.3, -0.7, 1.2], "range": [3.3, 2.7, 2.3], "range_without_RPBE": [1.6, 1.2, 1.1]}}, "backward": {"rev-vdW-DF2_zero_point_change_to_the_top_eV": -0.05, "rev-vdW-DF2_prefactor_over_the_top_at_300_°C_per_s": "5.9e+12", "log10_rate_constant_per_s": {"rev-vdW-DF2": [1.1, 3.2, 4.6], "r²SCAN+rVV10": [0.2, 2.5, 4.0], "optB88-vdW": [0.2, 2.4, 4.0], "RPBE": [0.8, 2.9, 4.4], "range": [0.9, 0.8, 0.6], "range_without_RPBE": [0.9, 0.8, 0.6]}}}, "in_rev-vdW-DF2": {"apart": {"CH3CCHC*": "C to 1 Ni and 2 Si; C to 1 Si", "CH2CCHC*": "C to 1 Ni and 2 Si; C to 1 Si; C to 1 Ni and 1 Si; C to 1 Ni", "H*": "H to 1 Si"}, "along_the_path": {"before": {"eV_against_the_top_on_the_structures_mesh": -0.93, "parting_C5–H6_Å": 1.1, "bonded": "C to 1 Ni and 2 Si; C to 1 Si; C to 1 Ni and 1 Si"}, "top": {"eV_against_the_top_on_the_structures_mesh": 0.0, "parting_C5–H6_Å": 1.55, "bonded": "C to 1 Ni and 2 Si; C to 1 Si; C to 1 Ni and 1 Si; C to 1 Ni; H to 1 Ni"}, "after": {"eV_against_the_top_on_the_structures_mesh": -1.15, "parting_C5–H6_Å": 3.33, "bonded": "C to 1 Ni and 2 Si; C to 1 Si; C to 1 Ni and 1 Si; C to 1 Ni; H to 1 Si"}}, "at_the_top": {"bonds_to_the_slab_Å": {"C1–Si(s)": [1.85, 1.88], "C1–Ni(s)": [2.09], "C2–Si(s)": [2.0], "C4–Si(s)": [1.89], "C4–Ni(s)": [2.15], "C5–Ni(s)": [2.16], "H6–Ni(s)": [1.62]}, "own_bonds_Å": {"C1–C2": 1.51, "C2–H3": 1.1, "C2–C4": 1.53, "C4–C5": 1.44, "C5–H7": 1.09, "C5–H8": 1.1}, "bader_charge_e": -2.8, "bader_charges_e": {"C1": -1.53, "C2": -0.47, "H3": 0.03, "C4": -0.75, "C5": -0.11, "H6": -0.07, "H7": 0.06, "H8": 0.05}, "work_function_eV": {"clean": 4.92, "with_it": 4.37}, "d_band_centre_of_the_bonded_atoms_when_clean_eV": -2.1, "largest_move_of_a_slab_atom_Å": 0.42, "wavenumbers_cm-1": "1025i 220 277 322 375 408 468 544 562 601 742 862 929 970 1031 1048 1111 1174 1221 1418 1492 2931 2973 3073", "structure_Å": "C1 0.00 0.00 0.26; C2 -0.10 -1.23 1.14; H3 0.15 -1.05 2.21; C4 -1.45 -1.94 1.02; C5 -2.50 -1.57 1.94; H6 -3.47 -0.54 1.31; H7 -3.21 -2.32 2.28; H8 -2.24 -0.82 2.70; Ni(s) 0.63 -0.69 -1.61; Si(s) -1.52 0.46 -0.69; Si(s) 1.58 0.92 -0.18; Si(s) 1.28 -2.17 0.05; Si(s) -1.74 -3.35 -0.19; Ni(s) -3.14 -1.25 -0.10"}}, "run_times": ["a search for a fragment's poses with the learned potential PET-MAD (98 atoms): 732 s on 16 vCPUs (AMD EPYC).", "a search for a step's saddles with the learned potential PET-MAD (98 atoms): 687 s on 16 vCPUs (AMD EPYC).", "rev-vdW-DF2 search for a saddle and its ends in our DFT code, with the learned potential PET-MAD choosing the steps (98 atoms): 609 s on 16 vCPUs (AMD EPYC).", "rev-vdW-DF2 relaxation of a slab in our DFT code (90 atoms): 40 s on 16 vCPUs (AMD EPYC).", "rev-vdW-DF2 single point on a slab in our DFT code, with a search for lower electronic states, 3 runs (90 to 98 atoms): 27 to 255 s each on 16 vCPUs (AMD EPYC).", "r²SCAN+rVV10 single point on a slab in our DFT code, with a search for lower electronic states, 2 runs (90 to 98 atoms): 126 to 128 s each on 16 vCPUs (AMD EPYC).", "optB88-vdW single point on a slab in our DFT code, with a search for lower electronic states, 2 runs (90 to 98 atoms): 44 to 79 s each on 16 vCPUs (AMD EPYC).", "RPBE single point on a slab in our DFT code, with a search for lower electronic states, 2 runs (90 to 98 atoms): 29 to 34 s each on 16 vCPUs (AMD EPYC).", "searches for saddles and their ends with a learned potential, and not DFT (98 atoms): 18 s on one shared H100.", "rev-vdW-DF2 force constants of an adsorbate by finite differences in our DFT code, 2 runs (98 atoms): 298 to 353 s each on 16 vCPUs (AMD EPYC)."]}